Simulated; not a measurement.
{"formula": "Sr2MgSn8", "space_group": "P4/mmm", "property": "Bader charges", "method": {"name": "r²SCAN, with Bader's analysis of the density", "program": "our DFT code", "known_error": "In our tests on over 100 crystals, our DFT code's and VASP's mean charges of an element differed by 0.01 e in the median, and by about 0.3 e at most, in perchlorates, where our DFT code's match a calculation with all the electrons."}, "notes": ["Sites are numbered by element in the order of the structure's list, and are given only where an element's atoms differ by 0.05 e or more.", "A Bader charge is not an oxidation state: in a salt it's usually smaller, and in an alloy it also counts how the atoms share the space.", "Our own script averages the atoms' charges, and gives any maximum of the density on a bond between two like atoms of a non-metal or metalloid to those atoms.", "Electrons between the atoms, as in an electride, count as an atom's unless the density has a maximum there.", "The values leave out spin–orbit coupling.", "The remaining notes are on the crystal's structure and ground state.", "r²SCAN puts grey tin, the reference for Sn, about 0.1 eV per atom too far below white tin, the metal (against the real difference in Mehl et al., arXiv:2010.07168). So a metal's formation energy can be about 0.1 eV too high for each Sn atom, as our fit to measured intermetallics also finds, with a wide scatter. That changes its energy above the hull only where elemental Sn is a competing phase."], "values": {"mean_charges_e": {"Sr": 1.31, "Mg": 1.54, "Sn": -0.52}, "charges_of_unlike_sites_e": {"Sn1": -0.44, "Sn2": -0.39, "Sn3": -0.63}, "mean_basin_volumes_Å3": {"Sr": 19.1, "Mg": 6.5, "Sn": 33.3}}, "structure": {"cell": {"a": 4.915, "c": 12.883}, "sites": [["Sr", "2g", 0, 0, 0.3105], ["Mg", "1a", 0, 0, 0], ["Sn", "2e", 0, 0.5, 0.5], ["Sn", "2h", 0.5, 0.5, 0.3224], ["Sn", "4i", 0, 0.5, 0.1271]], "relaxed_in": "r²SCAN", "starting_structure": "a calculated one from the Alexandria database"}, "ground_state": {"method": "r²SCAN", "program": "our DFT code", "energy_above_hull_meV_per_atom": 127, "magnetic_order": "none"}, "run_times": {"this_property": ["Our DFT code, r²SCAN single point with Bader charges (11 atoms, 294 k-points): 27 s on 4 vCPUs (AMD EPYC)."]}}